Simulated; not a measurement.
{"formula": "CaAg2GeS4", "space_group": "I222", "property": "dielectric response", "method": {"name": "r²SCAN perturbation theory, at 0 K", "program": "dft", "known_error": "In our tests against measurements, in r²SCAN, electronic permittivities over 5, in transition metals' compounds, were typically 16% too high (12 crystals), and static ones under 20 in those compounds were 13% off (10, mostly measured at room temperature)."}, "notes": ["In our tests on crystals that have gaps under 1.5 eV and no Pb or Bi, the electronic permittivity was up to 40% off.", "The indices and the reflectance, at normal incidence, hold well below the gap and above the vibrations, and the polarisability is by Clausius and Mossotti's relation. A single permittivity is a mean over directions, and the single index and the reflectance follow from the mean electronic permittivity. The principal indices are listed lowest first, and the birefringence is their spread.", "Tensors have x along a and y in the plane of a and b, and a Born tensor is that of the atom at its site's listed position, with a row for each direction of the field.", "The listed frequencies are harmonic, at Γ and transverse, with each degenerate set given once. Stability away from Γ wasn't calculated.", "The static permittivity is for a cell that keeps its shape, so it leaves out any part from a piezoelectric strain.", "The remaining notes are on the crystal's structure and ground state.", "r²SCAN puts Cu's and Ag's filled d levels too high, so such a compound's gap is typically 0.6 to 1.1 eV too narrow, and can close."], "caution": "Some of these results are doubtful; see the notes after them.", "values": {"static_permittivity": 15.1, "electronic_permittivity": 6.27, "ionic_permittivity": 8.79, "refractive_index": 2.5, "principal_refractive_indices": [2.343, 2.553, 2.611], "birefringence": 0.268, "reflectance_below_the_gap": 0.184, "electronic_polarisability_Å3_per_formula_unit": 26.7, "static_permittivity_tensor": [[14.6, 0, 0], [0, 10.4, 0], [0, 0, 20.2]], "electronic_permittivity_tensor": [[6.82, 0, 0], [0, 5.49, 0], [0, 0, 6.52]], "born_charges_e": [{"site": "Ag", "mean": 1.08, "tensor": [[1.29, 0, 0.11], [0, 0.57, 0], [0.2, 0, 1.39]]}, {"site": "Ca", "mean": 2.68, "tensor": [[2.3, 0, 0], [0, 3.16, 0], [0, 0, 2.58]]}, {"site": "Ge", "mean": 2.81, "tensor": [[2.94, 0, 0], [0, 3.03, 0], [0, 0, 2.47]]}, {"site": "S", "mean": -1.91, "tensor": [[-1.95, -0.18, 0.54], [0, -1.83, 0.22], [0.35, 0.31, -1.96]]}], "infrared_active_frequencies_cm-1": [52, 53, 55, 75, 76, 93, 128, 170, 172, 178, 217, 237, 261, 263, 384, 386, 386], "permittivity_that_each_adds": [0.28, 0.34, 0.11, 1.01, 3.74, 0.01, 0.49, 0.23, 0.18, 0.28, 0.86, 0.09, 0.35, 0.31, 0.14, 0.16, 0.21], "other_optical_frequencies_cm-1": [66, 183, 218, 356], "highest_polar_longitudinal_frequency_cm-1": 407}, "structure": {"cell": {"a": 6.842, "b": 7.147, "c": 7.164}, "sites": [["Ag", "4g", 0, 0.2914, 0], ["Ca", "2b", 0.5, 0, 0], ["Ge", "2c", 0, 0, 0.5], ["S", "8k", 0.1866, 0.1817, 0.3225]], "relaxed_in": "r²SCAN", "starting_structure": "a calculated one, made by putting other elements into a structure from the Materials Project or the Crystallography Open Database and relaxing it with the learned potential PET-OMat"}, "ground_state": {"method": "r²SCAN", "program": "dft", "energy_above_hull_meV_per_atom": 33, "magnetic_order": "none"}, "notes_on_the_results": {"notes": ["The k-mesh may be coarse for the vibrations. It wasn't refined further, since a small error in their forces would change the static permittivity by under 4%.", "The least direct gap is only 0.91 eV in r²SCAN, whose gaps are usually too narrow, so the electronic permittivity and the figures that grow with it may be too large. In our tests r²SCAN's ε∞ was 7% above measurement in GaAs, but 29% in Cu₂O, whose band edge has d states.", "Of the 8.79 that the ions add to the mean permittivity, 3.74 comes from the vibration at 76 cm⁻¹ (kinetic energy 52% Ca, 18% Ge, 16% S and 14% Ag), 1.01 from that at 75 cm⁻¹ (74% Ca, 12% S and 11% Ag) and 0.86 from that at 217 cm⁻¹ (65% S, 21% Ca and 14% Ge). The lowest vibration that adds 0.1 or more is at 52 cm⁻¹ (53% Ag, 25% S, 12% Ge and 11% Ca), and adds 0.28. The polar vibrations' mean frequency, weighted by what each adds and taken over inverse squares, is 87 cm⁻¹.", "The lowest optical vibration's kinetic energy is 53% Ag, 25% S, 12% Ge and 11% Ca, and the highest one's 72% S and 28% Ge."]}, "run_times": {"this_property": ["r²SCAN DFPT Γ-point phonons, permittivity and Born charges with their ground state (8 atoms, 5×5×5 k-mesh, further k-points of its own for the field's response): 30 s on 16 vCPUs (AMD EPYC)."]}}